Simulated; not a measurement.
{"formula": "Sr5AuAs2O", "space_group": "Cmc2_1", "property": "magnetic ground state among collinear orders", "method": {"name": "r²SCAN+rVV10", "program": "dft", "known_error": "On metals with no moment on V to Ni or in an f shell in our tests, it told rightly whether a magnet has a net moment or is an antiferromagnet in 4 of 7, gave moments to 7 of 18 that have no magnetic order, and made weak magnets' moments several times too large. Its competing phases and elements may have used any of our builds. Put on one zero, their energies agreed within 0.13 meV per atom in nine of ten, but about one magnetic run in fifty ended in another state."}, "notes": ["The values with spin–orbit coupling rest on a further run, with no atom moved and the spins started along c. All the others leave it out.", "The polarisation is averaged over about 0.1 eV.", "This is the lowest state found from two collinear starts."], "caution": "Some of these results are doubtful; see the notes after them.", "values": {"magnetic_order": "ferromagnetic", "kind_of_order_is_decided_in_this_method": false, "net_moment_μB_per_formula_unit": 0.41, "magnetisation_T": 0.019, "spin_polarisation_at_fermi_level_percent": 23, "with_spin_orbit": {"net_spin_moment_μB_per_formula_unit": 0.54}, "without_it_on_the_same_k_points": {"net_spin_moment_μB_per_formula_unit": 0.67}}, "structure": {"cell": {"a": 4.761, "b": 17.651, "c": 11.724}, "sites": [["Sr", "4a", 0, 0.0009, 0], ["Sr", "4a", 0, 0.2585, 0.2442], ["Sr", "4a", 0, 0.3584, 0.5522], ["Sr", "4a", 0, 0.3593, 0.9325], ["Sr", "4a", 0, 0.4605, 0.2668], ["Au", "4a", 0, 0.1566, 0.625], ["As", "4a", 0, 0.0856, 0.2435], ["As", "4a", 0, 0.172, 0.879], ["O", "4a", 0, 0.4914, 0.4694]], "relaxed_in": "r²SCAN+rVV10", "starting_structure": "a calculated one from the Alexandria database"}, "ground_state": {"method": "r²SCAN+rVV10", "program": "dft", "energy_above_hull_meV_per_atom": 109}, "notes_on_the_results": {"notes": ["The magnetic order is undecided, since no order with opposed spins was tried. The values are for parallel spins. The moment lies between the atoms. DFT often gives a metal weak moments that the real one lacks, so this one's may not be real.", "It isn't a half-metal: the minority spin has a gap of 0.87 eV, but the Fermi level lies 0.29 eV above it.", "Its states at the Fermi level have no value with spin–orbit coupling, since the ground state and the further runs with it and without it don't all have the same net moment, which may or may not be the coupling's doing."]}}